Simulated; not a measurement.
{"formula": "La6Ir3Pt", "space_group": "P2_1/m", "property": "relaxed structure and formation energy", "method": {"name": "r²SCAN", "program": "our DFT code", "known_error": "On alloys and other crystals with few anions or none in our tests, it missed measured formation enthalpies by 0.05 eV per atom and volumes by 1.5% on average. Its competing phases and elements may have used any of our builds. Put on one zero, their energies agreed within 0.13 meV per atom in nine of ten, but about one magnetic run in fifty ended in another state."}, "notes": ["The values with spin–orbit coupling rest on a further run, with no atom moved. All the others leave it out. In our tests on six compounds, our DFT code and VASP differed by 0.01 eV per atom on average in the coupling's effect on the formation energy.", "The hull is built from a list of measured and predicted phases of these elements, in the same method. Most of those were relaxed by a learned potential and then loosely by DFT, which in a few left the potential's cell as it was.", "In our tests the cohesive energies of 22 transition metals missed by 0.4 eV per atom on average, and a compound carries its elements' errors in proportion.", "The states at the Fermi level are averaged over about 0.1 eV.", "A label such as La1 counts that element's sites, in the structure's order.", "The formation energy is relative to double hcp La, fcc Ir and fcc Pt.", "Our list of phases has no other structure of this formula, so none was compared."], "values": {"formation_energy_eV_per_atom": -0.834, "energy_above_hull_meV_per_atom": 3, "cohesive_energy_eV_per_atom": 5.9, "band_gap_eV": 0.0, "states_at_fermi_level_per_eV_per_atom": 0.63, "unenhanced_sommerfeld_coefficient_mJ_per_K2_per_mol_of_atoms": 1.48, "density_g_per_cm3": 9.13, "volume_Å3_per_atom": 29.19, "magnetic_order": "none", "formation_energy_with_spin_orbit_eV_per_atom": -0.798, "band_gap_with_spin_orbit_eV": 0.0, "states_at_fermi_level_with_spin_orbit_per_eV_per_atom": 0.65, "dimensions_of_bonding": 3, "is_polar": false, "nearest_neighbours_Å": {"La–Ir": 2.8, "La–Pt": 3.03}, "neighbours": {"La1": "4 Ir (2 at 2.81, 1 at 2.83 and 1 at 3.65 Å) and 6 La at 3.71 to 3.89 Å", "La2": "4 Ir (2 at 2.88, 1 at 2.97 and 1 at 2.98 Å) and 2 La at 3.86 Å", "La3": "2 Ir at 3.01 Å, 3 Pt (2 at 3.03 and 1 at 3.14 Å) and 7 La at 3.89 to 3.94 Å", "La4": "3 Ir (1 at 2.87 and 2 at 2.94 Å), 2 Pt at 3.32 Å and 7 La at 3.69 to 4.07 Å", "La5": "3 Ir (2 at 2.80 and 1 at 2.92 Å), 8 La at 3.75 to 4.09 Å and 1 Pt at 3.88 Å", "La6": "3 Ir (2 at 2.94 and 1 at 2.99 Å), 2 Pt at 3.20 Å and 6 La at 3.69 to 4.00 Å", "Ir1 and Ir2": "6 La at 2.80 to 2.98 Å [octahedron, angles 81 to 103°]", "Ir3": "7 La (6 at 2.81 to 3.01 and 1 at 3.65 Å)", "Pt": "8 La (7 at 3.03 to 3.32 and 1 at 3.88 Å)"}, "lowest_mixture_of_other_formulas": [{"formula": "La5Ir3", "space_group": "P4/ncc", "share_of_atoms": 0.8, "formation_energy_eV_per_atom": -0.729, "structure_is_from": "the Materials Project"}, {"formula": "LaPt", "space_group": "Cmcm", "share_of_atoms": 0.2, "formation_energy_eV_per_atom": -1.273, "structure_is_from": "the Materials Project"}], "energy_above_that_mixture_meV_per_atom": 3}, "structure": {"cell": {"a": 12.138, "b": 4.226, "c": 12.102, "beta": 109.9}, "sites": [["La", "2e", 0.0514, 0.25, 0.4011], ["La", "2e", 0.1028, 0.25, 0.9435], ["La", "2e", 0.3907, 0.25, 0.5503], ["La", "2e", 0.5691, 0.25, 0.9022], ["La", "2e", 0.7273, 0.25, 0.2389], ["La", "2e", 0.7686, 0.25, 0.7308], ["Ir", "2e", 0.0579, 0.25, 0.1695], ["Ir", "2e", 0.3399, 0.25, 0.9218], ["Ir", "2e", 0.7957, 0.25, 0.4946], ["Pt", "2e", 0.4395, 0.25, 0.3117]], "relaxed_in": "r²SCAN", "before_relaxation": {"source": "a calculated one from the Alexandria database", "space_group": "P2_1/m", "cell": {"a": 12.128, "b": 4.227, "c": 12.159, "beta": 109.71}, "sites": [["La", "2e", 0.0474, 0.25, 0.3974], ["La", "2e", 0.1037, 0.25, 0.9422], ["La", "2e", 0.3888, 0.25, 0.5469], ["La", "2e", 0.5693, 0.25, 0.9016], ["La", "2e", 0.7203, 0.25, 0.2404], ["La", "2e", 0.7679, 0.25, 0.7319], ["Ir", "2e", 0.0604, 0.25, 0.1682], ["Ir", "2e", 0.3408, 0.25, 0.9222], ["Ir", "2e", 0.7966, 0.25, 0.4968], ["Pt", "2e", 0.4438, 0.25, 0.3098]]}}, "notes_on_the_results": {"notes": ["DFT reaches this structure both by itself and after a learned potential has taken the relaxation's first steps. No distortion of lower symmetry was looked for, except any that an order of spins or orbitals brings, so the crystal may be unstable against one.", "No lower state came from starting with parallel or opposed spins."]}, "run_times": {"relaxation_and_ground_state": ["The learned potential PET-MAD, first guess at the structure, which DFT may not use (20 atoms): 18 s on 4 vCPUs (AMD EPYC).", "Our DFT code, r²SCAN single point, 13 runs (20 atoms): from 42 s (18 k-points, spin-polarised) to 2.8 min (56 k-points, spin-polarised, light settings) on 4 vCPUs, summing to 21 min.", "Our DFT code, r²SCAN single point, 2 runs (20 atoms, spin-polarised): 12 s (18 k-points) and 26 s (56 k-points, light settings) on 16 vCPUs (AMD EPYC).", "Our DFT code, r²SCAN relaxation (20 atoms, 72 k-points, 7 steps): 5 s on one H100 GPU.", "Our DFT code, r²SCAN relaxation (20 atoms, 32 k-points, 4 steps): 61 s on 4 vCPUs (Intel Xeon 6975P-C).", "Our DFT code, r²SCAN single point with band energies (20 atoms, 84 k-points, bands at 148 k-points): 5.3 min on 4 vCPUs (Intel Xeon 6975P-C).", "Our DFT code, r²SCAN single point with density of states (20 atoms, 48 k-points, 384-point k-mesh for the density of states): 3.0 min on 4 vCPUs (Intel Xeon 6975P-C).", "Our DFT code, r²SCAN+SOC single point with density of states (20 atoms, 48 k-points, 384-point k-mesh for the density of states): 9 s on one H100 GPU.", "Together these used 2.2 vCPU-hours and 14 s of an H100."]}}